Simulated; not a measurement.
{"formula": "CrO(PO4)", "space_group": "Pnma", "property": "Bader charges", "method": {"name": "r²SCAN+U (U = 1 eV on Cr), with Bader's analysis of the density", "program": "our DFT code", "known_error": "In our tests on over 100 crystals, our DFT code's and VASP's mean charges of an element differed by 0.01 e in the median, and by about 0.3 e at most, in perchlorates, where our DFT code's match a calculation with all the electrons."}, "notes": ["Sites are numbered by element in the order of the structure's list, and are given only where an element's atoms differ by 0.05 e or more.", "A Bader charge is not an oxidation state: in a salt it's usually smaller, and in an alloy it also counts how the atoms share the space.", "Our own script averages the atoms' charges, and gives any maximum of the density on a bond between two like atoms of a non-metal or metalloid to those atoms.", "The remaining notes are on the crystal's structure and ground state.", "In our tests on oxides, the gap in r²SCAN with a U missed measured ones by 0.5 eV on average, and was about as often too wide as too narrow.", "r²SCAN+U can choose the wrong magnetic order, or give one to a crystal that really has none."], "caution": "The crystal's structure or ground state is in some doubt; see the notes after the results.", "structure": {"cell": {"a": 7.92, "b": 6.003, "c": 7.062}, "sites": [["Cr", "4c", 0.1891, 0.25, 0.2089], ["P", "4c", 0.3804, 0.25, 0.6081], ["O", "4c", 0.0514, 0.25, 0.9927], ["O", "4c", 0.2329, 0.25, 0.4685], ["O", "4c", 0.3688, 0.25, 0.1273], ["O", "8d", 0.1325, 0.5485, 0.2422]], "relaxed_in": "r²SCAN+U (U = 1 eV on Cr)", "starting_structure": "a calculated one from the Alexandria database"}, "values": {"mean_charges_e": {"Cr": 2.22, "P": 3.9, "O": -1.22}, "charges_of_unlike_sites_e": {"O1": -1.43, "O2": -1.4, "O3": -0.55, "O4": -1.37}, "mean_basin_volumes_Å3": {"Cr": 6.8, "P": 2.8, "O": 14.9}}, "ground_state": {"method": "r²SCAN+U", "program": "our DFT code", "energy_above_hull_meV_per_atom": 32, "magnetic_order": "antiferromagnetic"}, "notes_on_the_results": {"notes": ["The remaining notes are on the crystal's structure and ground state.", "Another structure of this formula, one from the Materials Project in space group P4/n, lies 6 meV per atom below the crystal."]}, "run_times": {"this_property": ["Our DFT code, r²SCAN+U single point with Bader charges (28 atoms, 120 k-points, spin-polarised): 73 s on 16 vCPUs (AMD EPYC)."]}}